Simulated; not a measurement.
{"formula": "SrScPt2Al", "space_group": "I-4m2", "property": "optical response and colour of a metal", "method": {"name": "r²SCAN", "program": "dft", "known_error": "In our tests on 21 metals, its reflectance near 633 nm missed the measured one by 4 percentage points in the median, but by 19 to 28 in copper, TiN and AuAl₂, and in an earlier test by 38 in VN."}, "notes": ["The spectrum is that of independent particles, without local fields or spin–orbit coupling. The free electrons' damping isn't calculated, but taken as 0.1 eV. The transitions between bands are smeared by 0.1 eV, and their lifetimes, which would smooth peaks and dips, are left out.", "A reflectance is a flat surface's at normal incidence, and the colour is that of its mirror reflection in daylight. They and ε are means over polarisations. The film is free-standing and has that mean ε, and the sunlight is AM1.5G. The sphere is far smaller than the wavelength, and a value for a range is a mean over photon energy. The dip is the lowest clear local minimum from 390 to 750 nm, and its place is only rough.", "The lowest plasmon is taken as the first energy at which ε₁ rises through zero with an ε₂ under 2, or under 5 if that zero is sharp. The strongest peak of energy loss can lie far higher. Over 8 eV ε₁ often grazes zero, so the plasmon can be many eV wide, and another zero could have counted. Its energy hasn't been tested against measurement."], "values": {"unscreened_plasma_energy_of_free_electrons_eV": 3.98, "least_unscreened_plasma_energy_over_polarisations_eV": 3.91, "polarisation_of_plasmon_and_onset": "none, as they are those of the mean ε", "lowest_plasmon_eV": 13.06, "interband_onset_eV": null, "reflectance_percent": {"450 nm": 39, "550 nm": 44, "633 nm": 46, "650 nm": 48}, "permittivity_at_633_nm": {"ε1": -0.46, "ε2": 12}, "dip_in_reflectance": {"wavelength_nm": 420, "reflectance_percent": 36}, "interband_ε2": {"0.5 eV": 62, "0.75 eV": 21, "1 eV": 20, "1.25 eV": 19, "1.5 eV": 18, "2 eV": 12, "3 eV": 9.0, "5 eV": 5.4}, "plasmonic_quality_−ε1/ε2_at_633_nm": 0.04, "colour_CIELAB": {"L*": 72, "a*": -1, "b*": 5, "C*": 5}, "sunlight_absorbed_by_an_opaque_piece_percent": 47, "daylight_through_a_10_nm_film_percent": 36, "width_of_hyperbolic_range_eV": 0.0, "absorption_of_a_small_sphere_in_water_um2_per_um3": {"400 to 700 nm": 21, "700 to 1350 nm": 8.0}, "mean_interband_ε2_from_800_to_2500_nm": 23}, "structure": {"cell": {"a": 4.272, "c": 11.72}, "sites": [["Sr", "2a", 0, 0, 0], ["Sc", "2c", 0, 0.5, 0.25], ["Pt", "4e", 0, 0, 0.3827], ["Al", "2d", 0, 0.5, 0.75]], "relaxed_in": "r²SCAN", "starting_structure": "a calculated one from the Open Quantum Materials Database"}, "ground_state": {"method": "r²SCAN", "program": "dft", "energy_above_hull_meV_per_atom": 33, "magnetic_order": "none"}, "notes_on_the_results": {"notes": ["The free electrons' plasma energy is 3.98 eV (4.0 across c and 3.9 along c). The mean ε₁ first rises through zero at 2.04 eV, but with an ε₂ of 12 that is too damped to count as a plasmon. The lowest zero that is sharp, or has little loss, is the plasmon at 13.06 eV.", "Up to 8 eV, the mean ε₂ of the transitions between bands has a local peak of 12 at 3.6 eV. It is already over 1 at 0.3 eV, the lowest energy that is looked at, so no onset is given. A clear window, in which it stays under 1 just above the plasmon, is looked for only where the plasmon lies under 5 eV.", "At 633 nm, by axis, ε is −1.3 + 9.5i across c and 1.3 + 16i along c. Depending on the polarisation, it reflects 45% across c and 49% along c, a contrast of 5 points by the unrounded values.", "Between 0.5 and 5 eV, a small sphere of it in water absorbs with its most prominent peak at 4.88 eV, where its cross-section for each volume is 80 μm² per μm³ and ε is −1.6 + 3.5i for the polarisation that absorbs most. The sphere's plasmon needs ε₁ near −3.5 and a small ε₂.", "From 3.40 eV to 4.58 eV, ε₁ is negative for one polarisation and positive for another, and that is the widest of several such stretches. But to count as hyperbolic it has to be larger in size than ε₂ in both, and no such range is 0.05 eV wide. Within that stretch it comes nearest at 4.04 eV, where ε is 2.0 + 8.4i across c and −5.6 + 7.2i along c."]}, "run_times": {"this_property": ["r²SCAN single point with independent-particle optics (5 atoms, 576 k-points, 83 bands, k·p interpolation between the k-points): 47 s on 4 vCPUs (AMD EPYC)."]}}